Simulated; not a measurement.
{"formula": "YRh3B2", "space_group": "P6/mmm", "property": "vacancy", "of": {"defect": "Rh vacancy", "charge": 0}, "method": {"name": "r²SCAN supercell, relaxed in a fixed cell", "program": "dft", "known_error": "In 25 pure metals the vacancy's energy was 0.3 eV from the measured one on average and up to 1.1 eV off; no alloy or metallic compound was checked, and of magnetic compounds only two oxides, whose O vacancies were 0.3 and 0.9 eV too high."}, "notes": ["It is in a supercell of 54 atoms that repeats every 9.3 Å.", "In the compound the chemical potential of Rh is at most its element's, and wherever it is lower, the vacancy costs less by as much."], "values": {"formation_energy_with_its_atom_put_in_its_element_eV": 3.01, "the_same_with_no_atom_moved_eV": 3.25, "element_as": "fcc Rh (space group Fm-3m)", "change_of_net_moment_muB": 0.0}, "structure": {"cell": {"a": 5.394, "c": 3.114}, "sites": [["Y", "1a", 0, 0, 0], ["Rh", "3g", 0.5, 0, 0.5], ["B", "2c", "1/3", "2/3", 0]], "relaxed_in": "r²SCAN", "starting_structure": "a calculated one from the Materials Project"}, "ground_state": {"method": "r²SCAN", "program": "dft", "energy_above_hull_meV_per_atom": 2, "magnetic_order": "none"}, "notes_on_the_results": {"notes": ["Relaxing moves the nearest atoms: 4 B by 0.07 Å inwards.", "A learned potential (PET-OMat) gave DFT its first guess, and found no other low minimum by pushing the atoms around this vacancy."]}, "run_times": {"this_property": ["The learned potential PET-OMat, relaxations of a supercell with a vacancy (53 atoms, 1 defect position): 25 s on 16 vCPUs (AMD EPYC).", "r²SCAN relaxation in a fixed cell, 2 runs (3×3×3 k-mesh): 12 s (53 atoms, 5 steps) and 13 s (54 atoms, 4 steps) on 16 vCPUs (AMD EPYC).", "r²SCAN single point, 4 runs (53 atoms): from 25 s (3×3×3 k-mesh) to 87 s (6×6×6 k-mesh) on 16 vCPUs, summing to 2.8 min.", "r²SCAN single point, 2 runs (6 atoms): 5 s (243 k-points) and 13 s (1,944 k-points) on 4 vCPUs (Intel Xeon).", "Together these used 59 vCPU-minutes.", "Its runs, timed or not, include those on the perfect crystal, but not any shared ones behind its element's energy."]}}